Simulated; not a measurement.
{"material": "amorphous SiO₂/largely crystalline HfO₂ with an oxide layer of Mg, at 10.9×10¹⁴ cations/cm²", "family": "thinner and thicker dipole layers between amorphous silica and largely crystalline hafnia", "design": {"dopant": "Mg", "codopant": null, "share": 50, "cations": 12}, "added_cations_1e14_per_cm2": {"Mg": 10.88}, "method": "Learned potentials made this structure. NEP89 quenched the two films, and PET-MAD relaxed them, and then, with every mass set to 25 u, melted the middle of the stack at 5000 K, held it at 3200 K for 4.5 ps, cooled it to 1400 K in 9 ps and then to 100 K, and relaxed it. r²SCAN at 500 eV (PAW, Γ point, dipole correction) then relaxed it for up to 12 steps, towards 0.12 eV/Å. Atoms tagged 0 stayed where the potentials put them, and those tagged 2 moved as one body. The undoped stacks' and crystalline oxides' values were calculated beforehand in the DFT code, with the same PAW files. A threshold shift is the vacuum step of a blank, which is the same stack with a layer of HfO₂, less this stack's. The blank's layer has as many cations as this one. What HSE06 adds to the blank is taken from a blank with eight. No cell was tested for whether bonds still join the silica to the hafnia.", "check_against_measurements": "At this dose the method failed its check. With La, Al and Y, mean shifts from the blank were 0.37 V off, where predicting no shift gives 0.29, though the three came out in the measured order. From the stack with no layer, which wasn't the check's zero, they were 0.20 V off. The measured values were interpolated or scaled from other doses, and the other elements and quantities are unchecked at this one. Measured with Mg alone, in other stacks: −0.2 V (Ritzenthaler et al., ICICDT 2015) and −0.5 V (Sato et al., VLSI Symposium 2008), both at unknown doses.", "limits": "There is no silicon channel, gate metal or fixed charge, and the layer was put at the interface by hand. The potentials have no explicit long-range electrostatics. PET-MAD's energies favour large dipoles more than r²SCAN's do, so it probably exaggerates differences between layers. The slab's free faces can set its gap. The melt's height is fixed by an assumed volume for each oxide, which the added thickness mostly repeats.", "note": "This is one small glass. Its step scatters from glass to glass by 0.6 to 1.2 V, depending on the layer, so only the mean of many is a prediction. A state's shares are as the DFT code divides it among the atoms, and another division would give other shares.", "zero_of_the_shifts": "The blank only adds HfO₂ to HfO₂, which should shift nothing, yet its vacuum step lies 0.41 ± 0.05 V from that of the stack with no layer, for an unknown cause. So the zero of these shifts is unsure by about that much, and those from the blank were mostly more negative than the measured ones.", "threshold_shift_of_all_cells_V": {"mean": -0.498, "standard_error": 0.091, "cells": 128, "mean_from_the_stack_with_no_layer": -0.088}, "r2SCAN": {"vacuum_step_hafnia_less_silica_eV": -1.92, "slab_gap_eV": 3.866, "highest_filled_state_shares": {"O": 0.95, "Si": 0.04, "Hf": 0.0, "Mg": 0.02}, "lowest_empty_state_shares": {"O": 0.41, "Si": 0.0, "Hf": 0.56, "Mg": 0.02}, "threshold_shift_V": 0.462, "largest_force_left_eV_per_angstrom": 0.082, "dopants": {"Mg": {"effective_coordination_number": 4.26, "oxygen_bond_angstrom": 2.021, "share_of_its_oxygens_on_Si": 0.42, "share_of_its_oxygens_on_Hf": 0.67}}, "Si_O_Si_bridges": 41, "oxygens_on_one_Si": 14, "O_O_bonds": 0}, "structure_from_the_learned_potentials": {"cell_angstrom": [10.5, 10.5, 29.0], "elements": "O O O O O O O O O Si O O Si Si O Si Si Si O O O O O O O Si O O O O O Si O O O O O O O O O O Si Si Si O Si O O O Si O O O Si Si O O Si Si Si O Si O Si Si O O Si O Si Si O Hf O O O O O O O Hf Hf O O O Hf Hf O Hf O O O Hf Hf O Hf O O O Hf O O O O O O Hf O O O O Hf O O Hf O Hf Hf O O O O Hf O Hf O O O O O Hf O Hf Hf O Hf Hf O Hf O Hf O O Mg O Mg Mg O O O Mg O O Mg Mg O Mg Mg O Mg O O O Mg O Mg Mg", "tags": "100100010010101110101101110110001101111000110010000000101110111110110000222121121221112121122211111112121211212221111122122112111222221221222122111111111111111111111111", "positions_angstrom": [[2.406, 2.102, 10.627], [7.977, 2.748, 7.014], [0.426, 9.484, 7.597], [1.298, 2.03, 13.241], [2.584, 2.646, 5.887], [4.185, 0.449, 6.348], [9.515, 9.741, 5.41], [1.572, 5.888, 9.969], [2.039, 4.202, 7.913], [7.746, 1.691, 8.21], [0.41, 9.354, 12.434], [6.371, 1.012, 7.753], [2.238, 0.811, 9.648], [0.568, 9.525, 5.97], [3.508, 3.342, 12.499], [5.172, 4.624, 9.617], [1.313, 5.764, 11.57], [9.56, 9.828, 8.384], [5.685, 0.524, 10.373], [1.297, 8.131, 5.473], [8.49, 5.97, 10.33], [3.343, 10.127, 9.919], [8.597, 4.931, 5.773], [7.874, 7.829, 11.959], [7.482, 2.247, 9.705], [2.02, 2.843, 12.037], [0.085, 3.268, 6.385], [8.312, 5.495, 13.062], [5.17, 5.021, 11.216], [8.351, 9.051, 7.629], [9.152, 0.88, 8.214], [5.559, 10.349, 7.006], [6.042, 2.627, 11.956], [10.37, 6.504, 12.052], [2.138, 6.81, 7.648], [0.84, 0.257, 10.172], [9.483, 9.279, 9.932], [5.312, 4.626, 13.758], [1.084, 4.154, 11.797], [9.245, 4.48, 8.357], [2.243, 1.184, 8.039], [7.773, 6.522, 7.724], [8.722, 6.428, 11.83], [6.403, 8.458, 12.266], [9.147, 3.828, 6.848], [1.614, 5.299, 5.59], [5.024, 3.846, 12.364], [8.038, 7.598, 5.387], [1.598, 0.23, 5.637], [6.657, 4.666, 8.984], [1.607, 3.85, 6.395], [4.051, 5.562, 8.907], [10.165, 6.702, 6.753], [6.602, 9.758, 5.866], [6.034, 2.075, 10.405], [1.216, 6.734, 6.313], [9.168, 0.706, 11.784], [1.86, 9.906, 14.805], [4.911, 9.713, 9.828], [2.69, 1.112, 6.47], [8.209, 7.727, 16.554], [2.484, 6.376, 12.417], [0.436, 9.338, 14.078], [5.454, 8.594, 10.921], [10.183, 10.169, 11.162], [8.066, 5.465, 8.904], [4.912, 3.002, 9.629], [0.674, 7.823, 14.726], [8.619, 6.443, 6.351], [5.19, 9.317, 8.238], [2.451, 5.576, 8.661], [8.099, 9.102, 6.017], [5.545, 3.964, 21.796], [4.076, 7.465, 23.183], [2.78, 2.218, 23.558], [4.162, 5.597, 19.754], [5.222, 9.214, 23.608], [6.871, 5.866, 19.933], [3.0, 6.234, 15.294], [8.075, 3.966, 21.606], [6.528, 3.856, 18.434], [6.662, 5.714, 22.086], [1.411, 2.218, 22.083], [7.086, 0.405, 17.905], [0.83, 2.365, 16.075], [3.218, 2.996, 15.249], [1.412, 9.216, 22.081], [2.009, 4.315, 15.967], [10.473, 2.214, 23.61], [2.851, 0.641, 19.469], [9.341, 5.684, 19.345], [2.781, 9.219, 23.555], [2.779, 5.721, 23.557], [4.075, 0.464, 23.186], [8.289, 3.884, 19.448], [1.598, 2.315, 19.85], [2.885, 4.1, 19.335], [4.029, 2.407, 19.309], [1.296, 4.222, 17.912], [3.886, 4.567, 17.464], [5.826, 9.159, 17.868], [2.825, 7.466, 21.598], [9.648, 0.435, 17.794], [5.22, 5.714, 23.608], [2.015, 9.194, 19.91], [8.03, 5.717, 23.562], [9.058, 3.394, 17.594], [5.721, 1.924, 18.306], [0.295, 3.967, 21.796], [8.404, 6.821, 15.285], [0.296, 7.467, 21.795], [10.474, 9.216, 23.608], [9.326, 7.466, 23.188], [7.322, 9.096, 16.153], [0.402, 4.681, 14.876], [5.61, 5.645, 18.169], [4.424, 8.879, 16.067], [2.515, 8.066, 15.854], [4.074, 3.964, 23.186], [8.076, 0.466, 21.604], [6.847, 9.089, 19.774], [8.032, 2.218, 23.563], [8.077, 7.465, 21.604], [0.261, 2.178, 18.04], [1.63, 5.852, 19.897], [6.663, 2.216, 22.088], [4.558, 0.053, 18.521], [9.467, 2.174, 19.75], [4.625, 7.63, 18.431], [2.825, 0.467, 21.6], [5.547, 0.466, 21.796], [9.328, 0.465, 23.187], [0.297, 0.466, 21.792], [1.411, 5.718, 22.082], [2.972, 7.356, 19.529], [5.222, 2.215, 23.613], [6.663, 9.216, 22.086], [8.41, 0.404, 19.514], [5.549, 7.465, 21.795], [9.325, 3.966, 23.19], [8.031, 9.219, 23.561], [8.318, 7.451, 19.541], [2.823, 3.966, 21.602], [10.473, 5.716, 23.611], [10.242, 2.818, 14.443], [9.502, 7.843, 17.545], [0.405, 6.029, 18.3], [3.997, 6.234, 13.482], [5.658, 7.472, 13.436], [6.616, 9.816, 13.162], [9.59, 10.049, 14.63], [6.875, 5.843, 14.357], [5.883, 2.296, 16.4], [1.772, 7.611, 17.704], [10.024, 6.249, 14.218], [7.593, 3.341, 16.253], [7.096, 7.253, 17.738], [8.561, 0.385, 16.163], [4.912, 3.818, 15.672], [9.484, 9.153, 19.796], [5.836, 9.011, 14.761], [1.646, 0.489, 17.96], [6.344, 5.116, 16.175], [8.446, 2.016, 14.91], [0.395, 9.353, 18.351], [6.946, 2.009, 19.984], [2.142, 1.381, 14.939], [8.215, 0.598, 13.392]]}, "structure_after_r2SCAN": {"cell_angstrom": [10.5, 10.5, 29.0], "elements": "O O O O O O O O O Si O O Si Si O Si Si Si O O O O O O O Si O O O O O Si O O O O O O O O O O Si Si Si O Si O O O Si O O O Si Si O O Si Si Si O Si O Si Si O O Si O Si Si O Hf O O O O O O O Hf Hf O O O Hf Hf O Hf O O O Hf Hf O Hf O O O Hf O O O O O O Hf O O O O Hf O O Hf O Hf Hf O O O O Hf O Hf O O O O O Hf O Hf Hf O Hf Hf O Hf O Hf O O Mg O Mg Mg O O O Mg O O Mg Mg O Mg Mg O Mg O O O Mg O Mg Mg", "tags": "100100010010101110101101110110001101111000110010000000101110111110110000222121121221112121122211111112121211212221111122122112111222221221222122111111111111111111111111", "positions_angstrom": [[2.4, 2.146, 10.567], [7.977, 2.748, 7.014], [0.426, 9.484, 7.597], [1.325, 2.062, 13.15], [2.584, 2.646, 5.887], [4.185, 0.449, 6.348], [9.515, 9.741, 5.41], [1.55, 5.901, 9.938], [2.039, 4.202, 7.913], [7.746, 1.691, 8.21], [0.449, 9.387, 12.346], [6.371, 1.012, 7.753], [2.257, 0.828, 9.629], [0.568, 9.525, 5.97], [3.537, 3.383, 12.42], [5.176, 4.632, 9.596], [1.33, 5.813, 11.536], [9.56, 9.828, 8.384], [5.701, 0.542, 10.369], [1.297, 8.131, 5.473], [8.505, 5.999, 10.302], [3.367, 10.159, 9.938], [8.597, 4.931, 5.773], [7.941, 7.871, 11.927], [7.488, 2.263, 9.698], [2.045, 2.89, 11.968], [0.085, 3.268, 6.385], [8.338, 5.501, 12.997], [5.201, 5.062, 11.182], [8.351, 9.051, 7.629], [9.152, 0.88, 8.214], [5.559, 10.349, 7.006], [6.069, 2.66, 11.943], [10.394, 6.556, 12.006], [2.138, 6.81, 7.648], [0.857, 0.257, 10.099], [9.479, 9.284, 9.926], [5.337, 4.715, 13.677], [1.107, 4.209, 11.787], [9.245, 4.48, 8.357], [2.243, 1.184, 8.039], [7.773, 6.522, 7.724], [8.754, 6.453, 11.787], [6.475, 8.522, 12.172], [9.147, 3.828, 6.848], [1.614, 5.299, 5.59], [5.05, 3.886, 12.318], [8.038, 7.598, 5.387], [1.598, 0.23, 5.637], [6.657, 4.666, 8.984], [1.607, 3.85, 6.395], [4.051, 5.562, 8.907], [10.165, 6.702, 6.753], [6.602, 9.758, 5.866], [6.043, 2.094, 10.394], [1.216, 6.734, 6.313], [9.24, 0.795, 11.692], [1.918, 10.004, 14.66], [4.925, 9.739, 9.81], [2.69, 1.112, 6.47], [8.231, 7.897, 16.364], [2.51, 6.468, 12.335], [0.484, 9.44, 13.978], [5.499, 8.597, 10.854], [10.211, 10.205, 11.102], [8.066, 5.465, 8.904], [4.911, 3.012, 9.629], [0.708, 7.928, 14.63], [8.619, 6.443, 6.351], [5.19, 9.317, 8.238], [2.451, 5.576, 8.661], [8.099, 9.102, 6.017], [5.545, 4.111, 21.566], [4.075, 7.612, 22.953], [2.779, 2.365, 23.328], [4.156, 5.745, 19.555], [5.222, 9.362, 23.378], [6.878, 6.036, 19.718], [3.071, 6.349, 15.139], [8.074, 4.113, 21.376], [6.507, 4.011, 18.277], [6.661, 5.862, 21.856], [1.411, 2.365, 21.853], [7.11, 0.56, 17.684], [0.824, 2.505, 15.9], [3.244, 3.095, 15.13], [1.412, 9.364, 21.851], [2.047, 4.442, 15.79], [10.473, 2.362, 23.38], [2.864, 0.786, 19.237], [9.344, 5.837, 19.13], [2.78, 9.366, 23.326], [2.778, 5.868, 23.327], [4.075, 0.612, 22.956], [8.285, 4.046, 19.226], [1.6, 2.45, 19.631], [2.895, 4.245, 19.125], [4.023, 2.556, 19.067], [1.302, 4.364, 17.717], [3.889, 4.727, 17.271], [5.834, 9.316, 17.664], [2.825, 7.614, 21.368], [9.677, 0.588, 17.611], [5.22, 5.861, 23.378], [2.001, 9.343, 19.684], [8.029, 5.864, 23.332], [9.052, 3.546, 17.384], [5.732, 2.072, 18.096], [0.295, 4.114, 21.566], [8.428, 6.968, 15.113], [0.296, 7.614, 21.565], [10.473, 9.363, 23.378], [9.326, 7.613, 22.958], [7.35, 9.254, 15.949], [0.441, 4.81, 14.719], [5.62, 5.808, 17.977], [4.461, 9.029, 15.904], [2.562, 8.17, 15.681], [4.074, 4.111, 22.956], [8.075, 0.613, 21.374], [6.859, 9.251, 19.568], [8.031, 2.365, 23.333], [8.076, 7.612, 21.374], [0.272, 2.332, 17.845], [1.624, 6.002, 19.681], [6.662, 2.364, 21.858], [4.579, 0.212, 18.321], [9.466, 2.341, 19.547], [4.65, 7.791, 18.26], [2.825, 0.614, 21.37], [5.547, 0.614, 21.566], [9.328, 0.612, 22.957], [0.296, 0.613, 21.562], [1.41, 5.865, 21.852], [2.977, 7.496, 19.316], [5.222, 2.362, 23.383], [6.663, 9.363, 21.856], [8.417, 0.558, 19.302], [5.549, 7.612, 21.565], [9.325, 4.113, 22.96], [8.03, 9.366, 23.331], [8.334, 7.612, 19.327], [2.822, 4.114, 21.372], [10.472, 5.864, 23.381], [10.278, 2.943, 14.244], [9.524, 8.003, 17.352], [0.409, 6.168, 18.08], [4.063, 6.331, 13.327], [5.712, 7.567, 13.347], [6.675, 9.913, 13.006], [9.652, 10.17, 14.52], [6.894, 5.978, 14.235], [5.926, 2.455, 16.198], [1.8, 7.727, 17.5], [10.055, 6.374, 14.121], [7.628, 3.476, 16.012], [7.113, 7.422, 17.532], [8.595, 0.537, 15.99], [4.921, 3.969, 15.543], [9.494, 9.308, 19.594], [5.856, 9.171, 14.598], [1.685, 0.64, 17.714], [6.367, 5.275, 16.035], [8.481, 2.14, 14.722], [0.414, 9.506, 18.141], [6.946, 2.142, 19.766], [2.162, 1.473, 14.859], [8.24, 0.721, 13.251]]}, "run_times": ["melt and quench of 2 cells with the learned potential PET-MAD, 64 runs (168 atoms): 2,048 to 5,435 s each on 4 vCPUs (AMD EPYC, Intel Xeon).", "r²SCAN relaxation, 128 runs (168 atoms): 111 to 1,016 s each on 16 vCPUs (AMD EPYC, Intel Xeon).", "HSE06 single point, 4 runs (168 atoms): 385 to 671 s each on 16 vCPUs (AMD EPYC, Intel Xeon)."]}